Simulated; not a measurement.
{"formula": "BaAc2Mn2O7", "space_group": "I4/mmm", "property": "electric field gradients and quadrupole couplings", "method": {"name": "r²SCAN+U (U = 1.7 eV on Mn)", "program": "dft", "known_error": "In our tests on 74 crystals, none a known magnet or with a U, 83 quadrupole couplings lay typically 10% from the measured ones, but small ones can be far off, and in four salts with nearly degenerate d orbitals Fe's Mössbauer splittings were mostly 1.6 to 3 times too large."}, "notes": ["The gradients are for atoms at rest. Vzz is the tensor's principal value of largest size. A coupling is the size of eQVzz/h, for the isotope's tabulated quadrupole moment Q (Stone, IAEA, INDC(NDS)-0833, 2021). A site's number counts its element's sites in the structure's order.", "We haven't compared a gradient at Ac with measurement, so the known error doesn't cover it.", "The gradients are those of the magnetic state, whose order, uneven filling of the orbitals or slight distortion can give a site a gradient or an asymmetry that the structure's symmetry forbids. Where it makes a site's atoms differ, the largest is given. An NQR line leaves out the hyperfine field of that order, which would split it.", "The values leave out spin–orbit coupling.", "The remaining notes are on the crystal's structure and ground state.", "r²SCAN+U can choose the wrong magnetic order, or give one to a crystal that really has none."], "caution": "Some of these results are doubtful; see the notes after them.", "values": {"sites": {"Ba": {"Vzz_1e21_V_per_m2": 6.39, "asymmetry": 0.0, "isotope": "137Ba", "quadrupole_coupling_size_MHz": 36.5, "highest_NQR_line_MHz": 18.2}, "Mn": {"Vzz_1e21_V_per_m2": 1.77, "asymmetry": 0.0, "Vzz_axis": "along c (towards a neighbouring O)", "isotope": "55Mn", "quadrupole_coupling_size_MHz": 14.1, "highest_NQR_line_MHz": 4.23}, "Ac": {"Vzz_1e21_V_per_m2": -24.7, "asymmetry": 0.0}, "O1": {"Vzz_1e21_V_per_m2": 10.9, "asymmetry": 0.0, "isotope": "17O", "quadrupole_coupling_size_MHz": 6.76, "highest_NQR_line_MHz": 2.03}, "O2": {"Vzz_1e21_V_per_m2": 0.24, "asymmetry": 0.0, "isotope": "17O", "quadrupole_coupling_size_MHz": 0.149, "highest_NQR_line_MHz": 0.045}, "O3": {"Vzz_1e21_V_per_m2": 7.65, "asymmetry": 0.12, "isotope": "17O", "quadrupole_coupling_size_MHz": 4.73, "highest_NQR_line_MHz": 1.42}}}, "structure": {"cell": {"a": 3.973, "c": 21.353}, "sites": [["Ba", "2a", 0, 0, 0], ["Mn", "4e", 0, 0, 0.406], ["Ac", "4e", 0, 0, 0.1801], ["O", "2b", 0, 0, 0.5], ["O", "4e", 0, 0, 0.2984], ["O", "8g", 0, 0.5, 0.1015]], "relaxed_in": "r²SCAN+U (U = 1.7 eV on Mn)", "starting_structure": "a guess, made by putting other elements into another crystal's structure, and relaxing or resizing it with learned potentials"}, "ground_state": {"method": "r²SCAN+U", "program": "dft", "energy_above_hull_meV_per_atom": 1, "magnetic_order": "ferromagnetic", "kind_of_order_is_decided_in_this_method": false}, "notes_on_the_results": {"notes": ["At Mn, a coarser mesh of k-points changes the gradient by 5%.", "By Löwdin's projections, Mn's d orbitals hold 5.08 electrons, and dxy + dx²−y² − (dxz + dyz)/2 − dz² is −0.08, with z along the axis of Vzz. These counts move charge from anions to cations, so they compare only between sites with like neighbours, and to about 0.03 electron. A positive imbalance makes Vzz more positive, but uneven p orbitals, which aren't counted, often outweigh it.", "At Ba, Ac, O1, O2 and O3, a coarser mesh of k-points may change the gradient by up to a quarter, or by 0.04 × 10²¹ V/m² where it is small.", "The remaining notes are on the crystal's structure and ground state.", "The magnetic order is undecided, since the lowest states are too close to rank with confidence.", "The Mn ions lie on a symmetry axis and, by a rough count from the net moment, may have their d level partly filled, and no run started from a Jahn–Teller distortion that alternates from ion to ion. So r²SCAN+U could have missed a gap that needs such a distortion, or an order of the orbitals or charges.", "The electrons with a U may settle in several states, and this is the lowest that a search found in this cell.", "The crystal comes out as a metal with its U, which suits insulators: a U favours moments, and an order of charges or orbitals that would open a gap can be missed."]}, "run_times": {"this_property": ["r²SCAN+U single point with electric field gradients, 2 runs (12 atoms, spin-polarised): 18 s (1,024 k-points) and 38 s (675 k-points) on 16 vCPUs.", "r²SCAN+U single point (12 atoms, 784 k-points, spin-polarised): 54 s on 16 vCPUs (Intel Xeon).", "Together these used 29 vCPU-minutes."]}}